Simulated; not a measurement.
{"formula": "ScZr2Rh2", "space_group": "Cmcm", "property": "plasma frequency and Fermi velocity", "method": {"name": "r²SCAN", "program": "The DFT code and BoltzTraP2 26.3.1", "known_error": "In our tests on 28 metals, its plasma frequencies missed the measured ones by 13% in the median and were mostly too high, most of all in the magnets Fe and FeSn, at 1.7 and 2.6 times the measured."}, "notes": ["BoltzTraP2 interpolated the bands from 1388 irreducible k-points. The sums over the Fermi surface are at 300 K, without spin–orbit coupling. The plasma frequency is Drude's, unscreened. All electrons are taken to have one mean free path λ, which isn't calculated. Correlations that make electrons heavier are left out.", "These are the figures of the magnetic order that is given, and can change much with that order."], "caution": "The crystal's structure or ground state is in some doubt; see the notes after the results.", "values": {"plasma_frequency_eV": 3.82, "rms_fermi_velocity_1e5_m_per_s": 4.26, "resistivity_times_mean_free_path_1e-16_ohm_m2": 15.8, "lowest_plasma_frequency_eV": 1.73, "highest_plasma_frequency_eV": 5.12, "resistivity_times_mean_free_path_along_best_axis_1e-16_ohm_m2": 8.76, "resistivity_times_mean_free_path_along_worst_axis_1e-16_ohm_m2": 59.3, "spin_polarisation_of_current_percent": 3}, "structure": {"cell": {"a": 3.38, "b": 23.328, "c": 4.644}, "sites": [["Sc", "4c", 0, 0.1435, 0.25], ["Zr", "4c", 0, 0.7583, 0.25], ["Zr", "4c", 0, 0.9504, 0.25], ["Rh", "4c", 0, 0.3572, 0.25], ["Rh", "4c", 0, 0.5458, 0.25]], "relaxed_in": "r²SCAN", "starting_structure": "a calculated one from the Alexandria database"}, "ground_state": {"method": "r²SCAN", "program": "dft", "energy_above_hull_meV_per_atom": 65, "magnetic_order": "ferromagnetic", "kind_of_order_is_decided_in_this_method": false}, "notes_on_the_results": {"notes": ["The plasma frequency is 5.12 eV along a, 3.82 along c and 1.73 along b, with a root mean square of 3.82.", "The resistivity times λ is 8.76 × 10⁻¹⁶ Ω m² along a, 17.1 along c and 59.3 along b, with a harmonic mean of 15.8.", "The mean plasma frequency is 2.74 eV for the majority spin and 2.66 eV for the minority spin, which add in squares. In these sums the two spins have 0.26 and 0.30 states per eV and atom, with root-mean-square velocities of 4.49 and 4.05 × 10⁵ m/s. With one relaxation time, the current's spin polarisation is 3%, in favour of the majority spin.", "The remaining notes are on the crystal's structure and ground state.", "The magnetic order is undecided, since the lowest states are too close to rank with confidence. DFT often gives a metal weak moments that the real one lacks, so this one's may not be real."]}, "run_times": {"this_property": ["r²SCAN single point with band energies, 9 runs (10 atoms, 640 k-points, spin-polarised): from 24 s (bands at 462 k-points) to 58 s (bands at 320 k-points) on 16 vCPUs, summing to 5.8 min.", "BoltzTraP2, band interpolation and Boltzmann transport, 4 runs (10 atoms, 18 bands): from 6 s (96 irreducible k-points) to 21 s (1,388 irreducible k-points) on 4 vCPUs (AMD EPYC), summing to 43 s.", "Together these used 95 vCPU-minutes."]}}